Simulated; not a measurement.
{"formula": "MgZn2IrO6", "space_group": "R3", "property": "dielectric response", "method": {"name": "r²SCAN finite displacements for the vibrations and the Born charges, by forces and Berry phases, and HSE06 perturbation theory for the electronic permittivity, at 0 K, in its magnetic order and averaged over that order's domains", "program": "dft", "known_error": "In our tests of this method on magnetic insulators in which HSE06 gave a value, most of them with a U, the electronic permittivity was typically 5% from the measured one (12 crystals, whose mean errors reached 10%), and the static one typically 7% (15, many measured at room temperature, whose mean errors reached 21%), but no tested crystal had a moment on a 4d or 5d metal."}, "notes": ["Perturbation theory here doesn't take r²SCAN with spin, so the electronic permittivity is HSE06's, on the same structure.", "The indices and the reflectance, at normal incidence, hold well below the gap and above the vibrations, and the polarisability is by Clausius and Mossotti's relation. A single permittivity is a mean over directions, and the single index and the reflectance follow from the mean electronic permittivity. The principal indices are listed lowest first, and the birefringence is their spread.", "Tensors have x along a and y in the plane of a and b, and a Born tensor is that of the atom at its site's listed position, with a row for each direction of the field. An element's sites are numbered in the structure's order.", "The listed frequencies are harmonic, at Γ and transverse, with each degenerate set given once. Stability away from Γ wasn't calculated.", "The static permittivity is for a cell that keeps its shape, so it leaves out any part from a piezoelectric strain.", "The values leave out spin–orbit coupling.", "The remaining notes are on the crystal's structure and ground state.", "With spin–orbit coupling a gap in r²SCAN is usually too narrow, so it needn't be nearer the real one than the gap without.", "The magnetic orders were compared without spin–orbit coupling, which is strong on Ir, and can change which is lowest.", "r²SCAN can choose the wrong magnetic order, or give one to a crystal that really has none."], "caution": "Some of these results are doubtful; see the notes after them.", "values": {"static_permittivity": 23.2, "electronic_permittivity": 6.85, "ionic_permittivity": 16.3, "refractive_index": 2.62, "principal_refractive_indices": [2.541, 2.654, 2.654], "birefringence": 0.114, "reflectance_below_the_gap": 0.2, "electronic_polarisability_Å3_per_formula_unit": 16.5, "static_permittivity_tensor": [[20.0, 0, 0], [0, 20.0, 0], [0, 0, 29.5]], "electronic_permittivity_tensor": [[7.05, 0, 0], [0, 7.05, 0], [0, 0, 6.46]], "born_charges_e": [{"site": "Mg", "mean": 2.95, "tensor": [[2.79, 0.84, 0], [-0.84, 2.79, 0], [0, 0, 3.27]]}, {"site": "Zn1", "mean": 2.28, "tensor": [[2.88, -0.23, 0], [0.23, 2.88, 0], [0, 0, 1.1]]}, {"site": "Zn2", "mean": 2.64, "tensor": [[2.28, -0.68, 0], [0.68, 2.28, 0], [0, 0, 3.37]]}, {"site": "Ir", "mean": 7.1, "tensor": [[7.36, 0.61, 0], [-0.61, 7.36, 0], [0, 0, 6.58]]}, {"site": "O1", "mean": -2.45, "tensor": [[-1.76, 0.55, -0.65], [0.63, -2.95, 0.91], [-0.69, 0.62, -2.62]]}, {"site": "O2", "mean": -2.55, "tensor": [[-2.21, -1.04, -0.69], [-0.77, -3.28, -0.97], [-0.73, -1.15, -2.16]]}], "infrared_active_frequencies_cm-1": [74, 132, 135, 196, 243, 273, 284, 327, 331, 390, 421, 425, 504, 521, 583, 611, 622, 731], "permittivity_that_each_adds": [0.07, 2.0, 4.5, 0.88, 0.44, 0.76, 2.2, 0.0, 0.64, 0.01, 0.05, 1.64, 1.45, 0.27, 0.01, 0.55, 0.85, 0.0], "other_optical_frequencies_cm-1": [], "highest_polar_longitudinal_frequency_cm-1": 737}, "structure": {"cell": {"a": 5.157, "c": 13.647}, "sites": [["Mg", "3a", 0, 0, 0], ["Zn", "3a", 0, 0, 0.2212], ["Zn", "3a", 0, 0, 0.718], ["Ir", "3a", 0, 0, 0.5046], ["O", "9b", 0.0148, 0.7121, 0.5932], ["O", "9b", 0.0348, 0.3361, 0.0973]], "relaxed_in": "r²SCAN", "starting_structure": "a calculated one from the Alexandria database"}, "ground_state": {"method": "r²SCAN", "program": "dft", "energy_above_hull_meV_per_atom": 53, "magnetic_order": "antiferromagnetic", "kind_of_order_is_decided_in_this_method": false}, "notes_on_the_results": {"notes": ["Of the 16.3 that the ions add to the mean permittivity, 4.50 comes from the vibration at 135 cm⁻¹ (kinetic energy 77% Zn and 16% O), 2.20 from that at 284 cm⁻¹ (47% O and 45% Mg) and 2.00 from that at 132 cm⁻¹ (64% Zn and 34% O). The polar vibrations' mean frequency, weighted by what each adds and taken over inverse squares, is 189 cm⁻¹.", "The lowest optical vibration's kinetic energy is 86% Zn and 11% Ir, and the highest one's 100% O.", "Where the gap without exact exchange is narrow or closed, as it is here, HSE06's electronic permittivity can be far off.", "For comparison, the crystal was relaxed again and calculated wholly in PBEsol, with a U of 2.5 eV on Ir. Its volume there is 0.2% smaller. Its gap on the k-mesh is then 0.22 eV. That gives a mean electronic permittivity of 16.05 and a static one of 33.0, with the lowest vibration at 72 cm⁻¹. That relaxation, and any run in PBEsol with phonons or Berry phases, count in this record's times, but not in its values.", "The remaining notes are on the crystal's structure and ground state.", "The magnetic order is undecided, since the states that were compared may fill their orbitals differently.", "Without a U, the gap in r²SCAN of a compound with moments on an open d shell can be several times too narrow."]}, "run_times": {"this_property": ["r²SCAN finite-difference Γ-point phonons with their ground state (20 atoms, 192 k-points, spin-polarised): 31 min on 16 vCPUs (Intel Xeon).", "r²SCAN single point with Berry-phase polarisation, 61 runs (20 atoms, 245 k-points, spin-polarised): 36 s to 6.2 min each on 16 vCPUs (Intel Xeon), summing to 75 min.", "HSE06 single point (20 atoms, 36 k-points, spin-polarised): 66 s on 16 vCPUs (Intel Xeon).", "HSE06 DFPT permittivity and Born charges with their ground state (20 atoms, 36 k-points, further k-points of its own for the field's response, spin-polarised): 10 min on 32 vCPUs (Intel Xeon).", "PBEsol+U single point, 12 runs (20 atoms, spin-polarised): from 17 s to 63 s (both of those: 24 k-points, light settings) on 4 vCPUs (Intel Xeon), summing to 7.4 min.", "PBEsol+U single point, 2 runs (20 atoms, 192 k-points, spin-polarised): 30 to 33 s each on 16 vCPUs (Intel Xeon).", "PBEsol+U search for the lowest filling of the orbitals, 2 runs (20 atoms, 12 k-points, spin-polarised, light settings): 9 to 13 s each on 4 vCPUs (Intel Xeon).", "PBEsol+U relaxation (20 atoms, 90 k-points, spin-polarised, 6 steps): 33 s on 16 vCPUs (Intel Xeon).", "PBEsol+U single point with band energies, 2 runs (20 atoms, 192 k-points, spin-polarised): 38 s (bands at 14 k-points) and 2.6 min (bands at 305 k-points) on 16 vCPUs (Intel Xeon).", "PBEsol+U DFPT Γ-point phonons, permittivity and Born charges with their ground state (20 atoms, 192 k-points, further k-points of its own for the field's response, spin-polarised): 9.4 min on 16 vCPUs (Intel Xeon).", "Together these used 38 vCPU-hours."]}}